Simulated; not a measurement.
{"formula": "PtAs2", "space_group": "Pa-3", "property": "the band gap in LAK, TASK, mTASK or HLE17, semilocal stand-ins for a hybrid", "method": {"name": "a meta-GGA made for gaps, starting from the crystal as relaxed in r²SCAN", "program": "VASP 6.6.1", "settings": {"functional": "HLE17"}, "run_in": "HLE17", "in_general": "Each meta-GGA is self-consistent on the ground state's structure and magnetic order, without spin–orbit coupling. In our tests against measured gaps, mean errors for s–p semiconductors and wide-gap insulators were: TASK +0.1 and −0.5 eV, mTASK +0.4 and +0.5, LAK −0.2 and −2.4, HLE17 −0.3 and −1.7, and r²SCAN −0.6 and −2.5. All were low for oxides with empty d shells, and TASK averaged −0.7 in oxides and fluorides. VASP gives the levels, and our own scripts find the band edges. Any check in GPAW calls Libxc through a wrapper of our own for LAK and HLE17, and makes some of its PAW files afresh.", "caveats": ["HLE17's authors scaled its exchange and correlation empirically, partly to match semiconductors' measured band gaps, and this crystal may have been among those used."]}, "structure": {"cell": {"a": 6.009}, "sites": [["Pt", "4a", 0, 0, 0], ["As", "8c", 0.384, 0.384, 0.384]], "relaxed_in": "r²SCAN", "starting_structure": "a measured one from the Crystallography Open Database"}, "values": {"band_gap_in_HLE17_in_eV": 0, "excess_of_the_least_direct_gap_over_the_band_gap_in_HLE17_in_eV": null}, "notes_on_the_results": {"notes": ["Band gap in HLE17, by VASP, on the structure that r²SCAN gave: none, as the valence and conduction bands overlap, by at least 0.32 eV. The valence bands' top is at a point near k = (0.38, 0, 0.36), and the conduction bands' bottom at R. Here k is in the reciprocal axes of the conventional cell.", "Band gap in r²SCAN itself, by our DFT code in the ground state: 0.36 eV, indirect, from a point near k = (0.37, 0.37, 0) to R."]}, "run_times": {"this_calculation": ["VASP, HLE17 ground state and band-edge search (12 atoms, 5×5×5 k-mesh): 7.0 min on 16 vCPUs (AMD EPYC)."]}}